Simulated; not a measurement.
{"formula": "CeSe2I2", "space_group": "C2/m", "property": "effective masses", "method": {"name": "r²SCAN+rVV10 without spin–orbit coupling or phonons, as the bare bands' conductivity masses, averaged over each edge's carriers at 300 K", "program": "The DFT code and BoltzTraP2 26.3.1"}, "notes": ["The layers lie in the ab plane.", "A carrier's mass is the harmonic mean over directions.", "The distance to the next band is the least at one k-point, among the states within 0.1 eV of the edge.", "A density-of-states mass gives the effective density of states at 300 K, and can lie under the conductivity mass where a band isn't parabolic.", "Spin–orbit coupling on its heavy atoms can change the masses markedly.", "Values are capped at 50 mₑ. A heavier mass is only rough, and the interpolation's noise can make it far too light.", "Coordinates of k are in the reciprocal axes of the conventional cell.", "The remaining notes are on the crystal's structure and ground state.", "r²SCAN leaves the 4f electron of trivalent Ce at the Fermi level, which can make an insulator a metal. A partly filled 4f shell has several states in r²SCAN, and a calculation can end in one that is up to 0.1 eV per atom above the lowest."], "caution": "Some of these results are doubtful; see the notes after them.", "structure": {"cell": {"a": 7.579, "b": 13.491, "c": 7.623, "beta": 111.33}, "sites": [["Ce", "4g", 0, 0.1437, 0], ["Se", "4i", 0.1276, 0, 0.3101], ["Se", "4i", 0.3102, 0, 0.1234], ["I", "8j", 0.2617, 0.3059, 0.2547]], "relaxed_in": "r²SCAN+rVV10", "starting_structure": "a calculated one from the Alexandria database"}, "values": {"electron_mass_mₑ": "over 50", "electron_masses_by_direction_mₑ": {"along b": "over 50", "at 6° from a": "over 50", "at 6° from the normal to the ab plane": "over 50"}, "electron_mass_within_layers_mₑ": "over 50", "electron_density_of_states_mass_mₑ": 27, "effective_density_of_conduction_states_at_300_K_per_cm3": 3.4e+21, "conduction_bottom_at": "zone-boundary point k = (0, 1, 0.5)", "distance_to_the_next_conduction_band_eV": 0.07, "hole_mass_mₑ": 5.4, "hole_masses_by_direction_mₑ": {"at 8° from the normal to the bc plane": 3.1, "at 8° from c": 4.8, "along b": 35}, "hole_mass_within_layers_mₑ": 6.2, "hole_density_of_states_mass_mₑ": 7.3, "effective_density_of_valence_states_at_300_K_per_cm3": 4.9e+20, "valence_top_at": "zone-boundary point k = (0.5, 0.5, −0.5)", "distance_to_the_next_valence_band_eV": 0.15}, "ground_state": {"method": "r²SCAN+rVV10", "program": "dft", "energy_above_hull_meV_per_atom": 39, "magnetic_order": "none"}, "notes_on_the_results": {"notes": ["Electrons, whose edge lies at the zone-boundary point k = (0, 1, 0.5): 62 mₑ along b, 160 at 6° from a and 560 at 6° from the normal to the ab plane, with a harmonic mean of 120. Within the layers the mass runs from 62 mₑ along b to 160 along a, with a harmonic mean of 90. Their density-of-states mass, with all bands and valleys, is 26.5 mₑ. At the edge's own wavevector, the next band lies 0.10 eV higher. Among the states within 0.1 eV of the edge, that vertical distance falls to about 0.07 eV.", "HSE06 puts the conduction bottom near k = (0.6, 0, −0.4), so the electrons' masses may differ from these.", "The gap of these bands, 0.73 eV, is well under HSE06's with spin–orbit coupling, 1.39, so their edges may be other states than the real ones, or have other shapes.", "The conduction band may be cerium's 4f, which r²SCAN misplaces.", "The remaining notes are on the crystal's structure and ground state.", "The crystal's relaxation moved far from the starting structure.", "At its size, the gap in r²SCAN+rVV10 is typically 20 to 40% too narrow, by our tests, and can be under half the real one.", "Its Ce comes out tetravalent, with no moment, which is doubtful in a compound without N, O, F or Cl: in our tests Ce was trivalent in all 30 such compounds that had a gap and a measured structure, though most of their formulas ask for that. So the real crystal, if it exists, may have moments on Ce, and then a narrower gap or none, whatever the method's usual error."], "on_the_method": {"known_error": "We have no test on bands as narrow as its electrons' and holes', whose masses depend strongly on the functional, and whose real carriers often hop as small polarons."}}, "run_times": {"this_property": ["r²SCAN+rVV10 single point with band energies, 4 runs (10 atoms, 4×4×4 k-mesh): from 22 s (bands at 55 k-points) to 47 s (bands at 320 k-points) on 16 vCPUs (Intel Xeon), summing to 2.3 min.", "r²SCAN+rVV10 single point with band energies (10 atoms, 4×4×4 k-mesh, bands at 1 k-point): 27 s on 4 vCPUs (Intel Xeon).", "BoltzTraP2, band interpolation and Boltzmann transport (10 atoms, 17 bands, 298 irreducible k-points): 5 s on 4 vCPUs (AMD EPYC).", "Together these used 38 vCPU-minutes."]}}